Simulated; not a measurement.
{"formula": "Ag2MgFeF7", "space_group": "Imma", "property": "infrared spectrum", "method": {"name": "r²SCAN+U (U = 2.5 eV on Fe), from the harmonic vibrations at Γ and the Born charges, with those charges from Berry phases, and with the electronic permittivity in HSE06", "program": "dft", "known_error": "In our tests of r²SCAN on 200 measured infrared and Raman lines of 41 crystals, half of the frequencies were within 1.6% and nine in ten within 7%, soft ones worst, but no intensity was compared with a measurement; none of those tests was on a magnet."}, "notes": ["In our tests HSE06's electronic permittivity was 5% below the measured one in MnO, and 7 to 25% below PBEsol+U's in four oxides.", "By symmetry, the optical modes are 6Ag + 4B1g + 5B2g + 6B3g, seen in Raman spectra alone; 13B1u + 11B2u + 10B3u, seen in infrared spectra alone; and 8Au, seen in neither.", "Only a few kinds of bond are examined in naming a mode's motion, so it may also stretch others.", "The lines are at their harmonic, transverse frequencies, and a negative one is imaginary. Stability away from Γ wasn't calculated. Intensities are areas, averaged over directions and for a mole of the formula as it's written. A relative one has the largest as 100, and is null where symmetry forbids the line. Brackets give the direction of the field that is absorbed. Only the main shares of the kinetic energy are given.", "The remaining notes are on the crystal's structure and ground state.", "In our tests on five chlorides and bromides, the gap in r²SCAN with a U was up to 1.5 eV too narrow. We have tested no fluoride, whose gap may be several eV too narrow.", "r²SCAN+U can choose the wrong magnetic order, or give one to a crystal that really has none."], "caution": "Some of these results are doubtful; see the notes after them.", "values": {"infrared_active_lines": 34, "strongest_line_cm-1": 509, "its_intensity_km_per_mol": 538, "total_intensity_km_per_mol": 2964, "highest_polar_longitudinal_frequency_cm-1": 601, "lines": [{"frequency_cm-1": -16, "symmetry": "B3u (∥ a)", "relative_intensity": 0, "raman_active": false, "kinetic_energy": "Ag 98%"}, {"frequency_cm-1": -15, "symmetry": "B1u (∥ c)", "relative_intensity": 3, "raman_active": false, "kinetic_energy": "Ag 86%"}, {"frequency_cm-1": 25, "symmetry": "B1g", "relative_intensity": null, "raman_active": true, "kinetic_energy": "F 100%"}, {"frequency_cm-1": 25, "symmetry": "B2u (∥ b)", "relative_intensity": 4, "raman_active": false, "kinetic_energy": "Ag 86%"}, {"frequency_cm-1": 41, "symmetry": "B1u (∥ c)", "relative_intensity": 3, "raman_active": false, "kinetic_energy": "Ag 89%"}, {"frequency_cm-1": 52, "symmetry": "Au", "relative_intensity": null, "raman_active": false, "kinetic_energy": "Ag 77%"}, {"frequency_cm-1": 62, "symmetry": "B2u (∥ b)", "relative_intensity": 0, "raman_active": false, "kinetic_energy": "Ag 57%, F 23%, Fe 20%"}, {"frequency_cm-1": 63, "symmetry": "B3u (∥ a)", "relative_intensity": 0, "raman_active": false, "kinetic_energy": "Ag 86%"}, {"frequency_cm-1": 64, "symmetry": "Au", "relative_intensity": null, "raman_active": false, "kinetic_energy": "Ag 94%"}, {"frequency_cm-1": 66, "symmetry": "B1u (∥ c)", "relative_intensity": 0, "raman_active": false, "kinetic_energy": "Ag 75%, F 17%"}, {"frequency_cm-1": 77, "symmetry": "B2u (∥ b)", "relative_intensity": 6, "raman_active": false, "kinetic_energy": "Ag 49%, F 34%"}, {"frequency_cm-1": 85, "symmetry": "B3g", "relative_intensity": null, "raman_active": true, "kinetic_energy": "F 100%"}, {"frequency_cm-1": 107, "symmetry": "B1u (∥ c)", "relative_intensity": 6, "raman_active": false, "kinetic_energy": "Ag 43%, F 37%"}, {"frequency_cm-1": 112, "symmetry": "B3u (∥ a)", "relative_intensity": 9, "raman_active": false, "kinetic_energy": "Ag 44%, F 37%"}, {"frequency_cm-1": 127, "symmetry": "B3u (∥ a)", "relative_intensity": 0, "raman_active": false, "kinetic_energy": "F 74%"}, {"frequency_cm-1": 129, "symmetry": "B2u (∥ b)", "relative_intensity": 3, "raman_active": false, "kinetic_energy": "F 65%, Ag 29%"}, {"frequency_cm-1": 138, "symmetry": "B3g", "relative_intensity": null, "raman_active": true, "kinetic_energy": "F 100%"}, {"frequency_cm-1": 144, "symmetry": "B1u (∥ c)", "relative_intensity": 8, "raman_active": false, "kinetic_energy": "F 58%, Ag 29%"}, {"frequency_cm-1": 144, "symmetry": "Au", "relative_intensity": null, "raman_active": false, "kinetic_energy": "F 42%, Fe 32%, Ag 22%"}, {"frequency_cm-1": 152, "symmetry": "B2g", "relative_intensity": null, "raman_active": true, "kinetic_energy": "F 100%"}, {"frequency_cm-1": 152, "symmetry": "Ag", "relative_intensity": null, "raman_active": true, "kinetic_energy": "F 100%"}, {"frequency_cm-1": 159, "symmetry": "B1g", "relative_intensity": null, "raman_active": true, "kinetic_energy": "F 100%"}, {"frequency_cm-1": 168, "symmetry": "B1u (∥ c)", "relative_intensity": 7, "raman_active": false, "kinetic_energy": "F 48%, Fe 36%"}, {"frequency_cm-1": 168, "symmetry": "Au", "relative_intensity": null, "raman_active": false, "kinetic_energy": "F 99%"}, {"frequency_cm-1": 183, "symmetry": "B2u (∥ b)", "relative_intensity": 25, "raman_active": false, "kinetic_energy": "F 55%, Fe 35%"}, {"frequency_cm-1": 186, "symmetry": "B2g", "relative_intensity": null, "raman_active": true, "kinetic_energy": "F 100%"}, {"frequency_cm-1": 191, "symmetry": "Ag", "relative_intensity": null, "raman_active": true, "kinetic_energy": "F 100%"}, {"frequency_cm-1": 196, "symmetry": "B2u (∥ b)", "relative_intensity": 0, "raman_active": false, "kinetic_energy": "F 83%"}, {"frequency_cm-1": 198, "symmetry": "Au", "relative_intensity": null, "raman_active": false, "kinetic_energy": "F 79%"}, {"frequency_cm-1": 202, "symmetry": "B3u (∥ a)", "relative_intensity": 4, "raman_active": false, "kinetic_energy": "F 58%, Mg 26%"}, {"frequency_cm-1": 215, "symmetry": "B3g", "relative_intensity": null, "raman_active": true, "kinetic_energy": "F 100%"}, {"frequency_cm-1": 216, "symmetry": "B1g", "relative_intensity": null, "raman_active": true, "kinetic_energy": "F 100%"}, {"frequency_cm-1": 227, "symmetry": "B1u (∥ c)", "relative_intensity": 14, "raman_active": false, "kinetic_energy": "F 69%, Fe 21%"}, {"frequency_cm-1": 229, "symmetry": "B3u (∥ a)", "relative_intensity": 24, "raman_active": false, "kinetic_energy": "F 59%, Fe 20%, Mg 17%"}, {"frequency_cm-1": 234, "symmetry": "Au", "relative_intensity": null, "raman_active": false, "kinetic_energy": "F 69%, Mg 20%"}, {"frequency_cm-1": 235, "symmetry": "B3u (∥ a)", "relative_intensity": 28, "raman_active": false, "kinetic_energy": "F 70%, Mg 28%"}, {"frequency_cm-1": 256, "symmetry": "B2u (∥ b)", "relative_intensity": 19, "raman_active": false, "kinetic_energy": "F 90%"}, {"frequency_cm-1": 262, "symmetry": "B1u (∥ c)", "relative_intensity": 0, "raman_active": false, "kinetic_energy": "F 67%, Fe 22%"}, {"frequency_cm-1": 270, "symmetry": "B2u (∥ b)", "relative_intensity": 28, "raman_active": false, "kinetic_energy": "F 57%, Fe 33%"}, {"frequency_cm-1": 286, "symmetry": "Ag", "relative_intensity": null, "raman_active": true, "kinetic_energy": "F 100%"}, {"frequency_cm-1": 286, "symmetry": "B1u (∥ c)", "relative_intensity": 1, "raman_active": false, "kinetic_energy": "F 91%"}, {"frequency_cm-1": 286, "symmetry": "B2g", "relative_intensity": null, "raman_active": true, "kinetic_energy": "F 100%"}, {"frequency_cm-1": 302, "symmetry": "Ag", "relative_intensity": null, "raman_active": true, "kinetic_energy": "F 100%"}, {"frequency_cm-1": 304, "symmetry": "B3g", "relative_intensity": null, "raman_active": true, "kinetic_energy": "F 100%"}, {"frequency_cm-1": 372, "symmetry": "B3g", "relative_intensity": null, "raman_active": true, "kinetic_energy": "F 100%", "motion": "stretches Fe–F"}, {"frequency_cm-1": 393, "symmetry": "Ag", "relative_intensity": null, "raman_active": true, "kinetic_energy": "F 100%", "motion": "stretches Fe–F"}, {"frequency_cm-1": 395, "symmetry": "B2g", "relative_intensity": null, "raman_active": true, "kinetic_energy": "F 100%", "motion": "stretches Mg–F"}, {"frequency_cm-1": 396, "symmetry": "B2u (∥ b)", "relative_intensity": 14, "raman_active": false, "kinetic_energy": "Mg 73%, Fe 17%", "motion": "stretches Mg–F"}, {"frequency_cm-1": 407, "symmetry": "B1u (∥ c)", "relative_intensity": 56, "raman_active": false, "kinetic_energy": "Mg 70%, Fe 20%", "motion": "stretches Mg–F"}, {"frequency_cm-1": 411, "symmetry": "B3u (∥ a)", "relative_intensity": 11, "raman_active": false, "kinetic_energy": "Mg 58%, Fe 25%, F 16%", "motion": "stretches Mg–F"}, {"frequency_cm-1": 413, "symmetry": "Au", "relative_intensity": null, "raman_active": false, "kinetic_energy": "Mg 57%, Fe 27%, F 16%", "motion": "stretches Mg–F"}, {"frequency_cm-1": 416, "symmetry": "B2u (∥ b)", "relative_intensity": 15, "raman_active": false, "kinetic_energy": "F 66%, Fe 32%", "motion": "stretches Fe–F"}, {"frequency_cm-1": 418, "symmetry": "B1g", "relative_intensity": null, "raman_active": true, "kinetic_energy": "F 100%", "motion": "stretches Fe–F and Mg–F"}, {"frequency_cm-1": 421, "symmetry": "B1u (∥ c)", "relative_intensity": 62, "raman_active": false, "kinetic_energy": "F 67%, Fe 28%", "motion": "stretches Fe–F"}, {"frequency_cm-1": 444, "symmetry": "B1u (∥ c)", "relative_intensity": 13, "raman_active": false, "kinetic_energy": "Mg 87%", "motion": "stretches Mg–F"}, {"frequency_cm-1": 503, "symmetry": "B2u (∥ b)", "relative_intensity": 71, "raman_active": false, "kinetic_energy": "F 77%, Fe 21%", "motion": "stretches Fe–F"}, {"frequency_cm-1": 509, "symmetry": "B3u (∥ a)", "relative_intensity": 100, "raman_active": false, "kinetic_energy": "F 67%, Mg 25%", "motion": "stretches Mg–F"}, {"frequency_cm-1": 510, "symmetry": "B1u (∥ c)", "relative_intensity": 9, "raman_active": false, "kinetic_energy": "F 76%, Fe 21%", "motion": "stretches Fe–F"}, {"frequency_cm-1": 516, "symmetry": "B2g", "relative_intensity": null, "raman_active": true, "kinetic_energy": "F 100%", "motion": "stretches Mg–F and Fe–F"}, {"frequency_cm-1": 520, "symmetry": "Au", "relative_intensity": null, "raman_active": false, "kinetic_energy": "F 77%, Fe 20%", "motion": "stretches Fe–F"}, {"frequency_cm-1": 543, "symmetry": "B3u (∥ a)", "relative_intensity": 6, "raman_active": false, "kinetic_energy": "F 75%, Mg 16%", "motion": "stretches Mg–F"}, {"frequency_cm-1": 543, "symmetry": "B3g", "relative_intensity": null, "raman_active": true, "kinetic_energy": "F 100%", "motion": "stretches Fe–F"}, {"frequency_cm-1": 563, "symmetry": "Ag", "relative_intensity": null, "raman_active": true, "kinetic_energy": "F 100%", "motion": "stretches Fe–F and Mg–F"}]}, "structure": {"cell": {"a": 7.309, "b": 10.3, "c": 7.69}, "sites": [["Ag", "4a", 0, 0, 0], ["Ag", "4c", 0.25, 0.25, 0.25], ["Mg", "4d", 0.25, 0.25, 0.75], ["Fe", "4b", 0, 0, 0.5], ["F", "4e", 0, 0.25, 0.8387], ["F", "8h", 0, 0.0943, 0.2784], ["F", "16j", 0.1928, 0.1155, 0.5734]], "relaxed_in": "r²SCAN+U (U = 2.5 eV on Fe)", "starting_structure": "a guess, made by putting other elements into another crystal's structure, and relaxing or resizing it with learned potentials"}, "ground_state": {"method": "r²SCAN+U", "program": "dft", "energy_above_hull_meV_per_atom": 2, "magnetic_order": "antiferromagnetic"}, "notes_on_the_results": {"notes": ["The Born charges, as means over directions and each element's atoms, are 1.37 for Ag, 2.21 for Mg, 3.38 for Fe and −1.19 for F. A line's dipole needn't follow from the mean Born charges, since their principal values run from 1.04 to 1.58 for Ag and from −1.77 to −0.88 for F.", "The lowest vibration at Γ, at 16i cm⁻¹, is too near zero to tell whether the crystal would distort."]}, "run_times": {"this_property": ["r²SCAN+U finite-difference Γ-point phonons with their ground state (22 atoms, 72 k-points, spin-polarised): 8.9 min on 16 vCPUs (AMD EPYC).", "r²SCAN+U single point with Berry-phase polarisation, 22 runs (22 atoms, 4×4×4 k-mesh, spin-polarised): 10 to 33 s each on 16 vCPUs (AMD EPYC), summing to 8.2 min.", "HSE06 single point (22 atoms, 16 k-points, spin-polarised): 26 s on 16 vCPUs (AMD EPYC).", "HSE06 DFPT permittivity and Born charges with their ground state (22 atoms, 16 k-points, further k-points of its own for the field's response, spin-polarised): 4.0 min on 32 vCPUs (AMD EPYC).", "Together these used 6.8 vCPU-hours."]}}